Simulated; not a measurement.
{"material": "amorphous SiO₂/largely crystalline HfO₂ with an oxide layer of 75% Ga and 25% Pr", "family": "dipole layers between amorphous silica and largely crystalline hafnia", "design": {"dopant": "Ga", "codopant": "Pr", "share": 25}, "added_cations_1e14_per_cm2": {"Ga": 5.44, "Pr": 1.81}, "method": "Learned potentials made this structure. NEP89 quenched the two films, and PET-MAD relaxed them, and then, with every mass set to 25 u, melted the middle of the stack at 5000 K, held it at 3200 K for 4.5 ps, cooled it to 1400 K in 9 ps and then to 100 K, and relaxed it. r²SCAN in our DFT code at 500 eV (PAW, Γ point, dipole correction) then relaxed it for up to 12 steps, towards 0.12 eV/Å. Atoms tagged 0 stayed where the potentials put them, and those tagged 2 moved as one body. The undoped stacks' and crystalline oxides' values were calculated beforehand in our DFT code, with the same PAW files. A threshold shift is the vacuum step of a blank, which is the same stack with a layer of HfO₂, less this stack's. The learned potential is poor for open 4f shells, so it melted La in place of Pr, and only the DFT relaxation tells the two apart. There Pr is trivalent, with its 4f electrons held in the core, so their levels are left out of the gap.", "check_against_measurements": "This method missed its check: for six elements, differences between mean shifts were 0.32 V off, where 0.25 was allowed and predicting no change gives 0.44. That supports a large change's direction, and not its size. The other quantities are unchecked. No measured shift was compared for Ga. No measured shift was compared for Pr.", "limits": "There is no silicon channel, gate metal or fixed charge, and the layer was put at the interface by hand. The potentials have no explicit long-range electrostatics. PET-MAD's energies favour large dipoles more than r²SCAN's do, so it probably exaggerates differences between layers. The slab's free faces can set its gap. The melt's height is fixed by an assumed volume for each oxide, which the added thickness mostly repeats.", "note": "This is one small glass. Its step scatters from glass to glass by 0.6 to 1.2 V, depending on the layer, so only the mean of many is a prediction. A state's shares are as our DFT code divides it among the atoms, and another division would give other shares.", "caution": "Some of these results are doubtful; see the notes after them.", "zero_of_the_shifts": "The blank only adds HfO₂ to HfO₂, which should shift nothing, yet its vacuum step lies 0.26 ± 0.05 V from that of the stack with no layer, for an unknown cause. So the zero of these shifts is unsure by about that much, and those from the blank were mostly more negative than the measured ones. This layer's mean shift is negative from the blank and positive from the stack with no layer, so the calculation doesn't show which way it moves a threshold.", "threshold_shift_of_all_cells_V": {"mean": -0.034, "standard_error": 0.068, "cells": 127, "mean_from_the_stack_with_no_layer": 0.227}, "r2SCAN": {"vacuum_step_hafnia_less_silica_eV": -2.442, "slab_gap_eV": 3.684, "highest_filled_state_shares": {"Si": 0.04, "O": 0.94, "Hf": 0.0, "Ga": 0.0, "Pr": 0.02}, "lowest_empty_state_shares": {"Si": 0.0, "O": 0.4, "Hf": 0.58, "Ga": 0.01, "Pr": 0.0}, "threshold_shift_V": 1.201, "largest_force_left_eV_per_angstrom": 0.098, "dopants": {"Ga": {"effective_coordination_number": 4.29, "oxygen_bond_angstrom": 1.866, "share_of_its_oxygens_on_Si": 0.48, "share_of_its_oxygens_on_Hf": 0.57}, "Pr": {"effective_coordination_number": 5.26, "oxygen_bond_angstrom": 2.432, "share_of_its_oxygens_on_Si": 0.83, "share_of_its_oxygens_on_Hf": 0.33}}, "Si_O_Si_bridges": 36, "oxygens_on_one_Si": 24, "O_O_bonds": 0}, "structure_from_the_learned_potentials": {"cell_angstrom": [10.5, 10.5, 29.0], "elements": "Si Si O O O O Si Si O Si Si Si O O Si O O O O O Si Si Si O Si Si O O Si Si O Si O O O O O Si Si O O O O O O O O O O O Si O Si O O O Si O O O Si O O O O O O O O Si Si O O O O O Hf Hf Hf O O O Hf O O O O O Hf O Hf O Hf O O O O Hf O O Hf O Hf Hf Hf O O Hf Hf O Hf O O O O O Hf O O O O O Hf Hf Hf O Hf O Hf O O O O O O Hf O O O O O Hf O Hf Ga O O O Ga O O Pr Ga O Pr O O Ga Ga O O Ga O O", "tags": "11101110100010000010101010011111000100001110011001001010010111100110010111211111121212222121212112221222111211222212111221212112221111222222112111111111111111111111", "positions_angstrom": [[1.556, 8.41, 11.202], [8.001, 1.12, 9.301], [1.898, 5.598, 9.585], [2.651, 1.291, 7.351], [2.63, 7.239, 11.616], [7.12, 1.926, 12.531], [4.171, 7.155, 11.129], [8.625, 1.405, 6.242], [8.459, 5.677, 16.247], [2.862, 2.906, 7.282], [1.826, 6.92, 8.634], [10.411, 3.842, 6.192], [3.588, 8.49, 13.883], [6.499, 3.457, 7.515], [7.624, 4.631, 7.559], [4.256, 3.054, 6.36], [7.015, 5.874, 6.735], [8.949, 10.359, 5.819], [9.686, 1.608, 13.202], [7.37, 8.236, 5.693], [8.668, 1.852, 12.016], [3.783, 0.12, 7.388], [3.227, 4.737, 9.9], [3.461, 9.398, 6.357], [7.94, 9.345, 15.216], [7.291, 8.768, 8.9], [8.755, 1.414, 7.885], [8.591, 5.078, 13.624], [9.489, 4.83, 12.228], [7.368, 3.891, 10.315], [2.689, 0.765, 14.815], [3.548, 2.167, 14.944], [2.096, 7.242, 5.488], [6.136, 8.044, 8.009], [7.091, 1.838, 5.755], [1.302, 1.16, 17.721], [9.135, 4.276, 7.104], [0.604, 6.722, 5.976], [6.324, 7.329, 6.546], [3.176, 3.6, 8.74], [5.371, 6.905, 14.976], [8.705, 8.178, 14.358], [7.113, 2.412, 9.706], [7.843, 4.937, 9.123], [9.776, 2.42, 5.61], [7.463, 8.096, 10.329], [1.304, 8.122, 9.598], [1.421, 3.504, 6.775], [3.222, 7.095, 7.811], [8.76, 3.522, 11.366], [3.409, 7.758, 6.333], [8.639, 8.682, 7.94], [9.427, 5.238, 15.054], [4.869, 7.239, 5.824], [4.682, 8.67, 10.805], [10.0, 7.893, 5.71], [8.78, 8.806, 6.292], [2.366, 9.836, 11.167], [7.026, 10.352, 9.147], [6.141, 4.14, 11.306], [4.133, 6.977, 13.938], [4.147, 2.34, 16.48], [3.415, 3.865, 11.221], [5.224, 0.85, 7.164], [3.758, 9.966, 8.85], [9.064, 6.072, 11.362], [4.354, 5.98, 10.024], [0.204, 5.249, 5.355], [0.657, 6.54, 7.593], [3.836, 10.072, 10.483], [5.748, 2.313, 6.643], [8.942, 0.99, 10.648], [5.917, 7.105, 17.822], [1.115, 7.535, 17.97], [8.024, 2.464, 23.64], [8.77, 3.887, 18.331], [7.951, 9.796, 18.12], [5.12, 4.078, 19.471], [10.328, 4.296, 19.496], [0.871, 9.352, 15.03], [9.07, 5.969, 19.636], [2.774, 5.969, 23.633], [0.184, 0.695, 19.363], [10.465, 2.467, 23.582], [0.202, 6.268, 14.668], [8.026, 5.963, 23.635], [2.767, 9.468, 23.637], [10.419, 7.72, 21.626], [9.17, 7.716, 23.212], [6.303, 4.206, 17.868], [6.583, 9.464, 22.112], [3.879, 2.248, 19.229], [9.171, 0.713, 23.214], [6.184, 5.904, 19.979], [7.696, 4.211, 21.823], [8.959, 1.202, 18.364], [1.062, 5.95, 20.041], [3.917, 0.715, 23.213], [5.169, 0.714, 21.628], [7.698, 0.712, 21.826], [2.559, 2.828, 17.675], [5.17, 7.713, 21.626], [3.917, 7.717, 23.21], [3.92, 4.216, 23.214], [10.157, 7.712, 19.434], [6.511, 9.431, 19.887], [2.032, 3.016, 15.637], [1.334, 5.969, 22.106], [7.696, 5.859, 18.077], [0.506, 4.43, 12.525], [6.584, 5.963, 22.111], [7.697, 7.716, 21.824], [5.169, 4.215, 21.629], [10.421, 0.715, 21.627], [1.328, 9.472, 19.813], [10.466, 5.968, 23.58], [4.766, 2.683, 12.066], [8.524, 7.802, 18.12], [6.393, 2.474, 19.954], [2.447, 7.72, 21.818], [2.449, 0.719, 21.821], [3.395, 7.173, 19.124], [6.583, 2.461, 22.113], [1.631, 4.469, 14.176], [1.331, 9.469, 22.107], [0.844, 2.527, 19.989], [5.157, 0.736, 19.503], [10.461, 9.469, 23.582], [1.334, 2.468, 22.109], [2.772, 2.468, 23.638], [3.516, 4.625, 18.41], [10.308, 3.894, 15.202], [2.982, 5.905, 14.281], [9.354, 9.587, 19.592], [5.208, 9.464, 23.58], [9.171, 4.213, 23.21], [5.214, 2.464, 23.586], [5.216, 5.968, 23.586], [8.019, 9.465, 23.645], [2.448, 4.218, 21.823], [4.062, 9.605, 19.175], [7.462, 2.502, 17.646], [10.42, 4.214, 21.624], [5.209, 7.784, 19.555], [2.698, 9.469, 15.099], [6.786, 9.012, 16.343], [3.512, 8.794, 16.682], [4.964, 6.697, 12.5], [6.82, 1.471, 14.324], [3.201, 3.142, 13.581], [7.703, 2.237, 15.729], [0.105, 1.301, 15.333], [5.224, 8.016, 16.376], [7.218, 10.211, 14.083], [7.473, 7.317, 12.332], [4.435, 0.965, 11.086], [0.343, 8.352, 12.254], [0.081, 8.041, 14.063], [2.149, 5.922, 18.488], [1.095, 4.404, 17.927], [6.405, 0.729, 17.933], [2.545, 8.755, 18.443], [5.048, 1.884, 14.072], [8.942, 10.113, 16.257]]}, "structure_after_r2SCAN": {"cell_angstrom": [10.5, 10.5, 29.0], "elements": "Si Si O O O O Si Si O Si Si Si O O Si O O O O O Si Si Si O Si Si O O Si Si O Si O O O O O Si Si O O O O O O O O O O O Si O Si O O O Si O O O Si O O O O O O O O Si Si O O O O O Hf Hf Hf O O O Hf O O O O O Hf O Hf O Hf O O O O Hf O O Hf O Hf Hf Hf O O Hf Hf O Hf O O O O O Hf O O O O O Hf Hf Hf O Hf O Hf O O O O O O Hf O O O O O Hf O Hf Ga O O O Ga O O Pr Ga O Pr O O Ga Ga O O Ga O O", "tags": "11101110100010000010101010011111000100001110011001001010010111100110010111211111121212222121212112221222111211222212111221212112221111222222112111111111111111111111", "positions_angstrom": [[1.811, 8.388, 11.16], [8.048, 1.08, 9.293], [2.014, 5.619, 9.609], [2.651, 1.291, 7.351], [2.938, 7.237, 11.498], [7.556, 1.887, 12.429], [4.461, 7.17, 10.93], [8.625, 1.405, 6.242], [9.0, 5.496, 16.032], [2.862, 2.906, 7.282], [1.826, 6.92, 8.634], [10.411, 3.842, 6.192], [4.11, 8.425, 13.71], [6.499, 3.457, 7.515], [7.624, 4.631, 7.559], [4.256, 3.054, 6.36], [7.015, 5.874, 6.735], [8.949, 10.359, 5.819], [10.163, 1.496, 12.97], [7.37, 8.236, 5.693], [9.069, 1.768, 11.864], [3.783, 0.12, 7.388], [3.382, 4.77, 9.838], [3.461, 9.398, 6.357], [8.427, 9.267, 14.997], [7.291, 8.768, 8.9], [8.755, 1.414, 7.885], [9.101, 4.949, 13.422], [9.96, 4.73, 11.994], [7.632, 3.869, 10.337], [3.125, 0.664, 14.616], [4.018, 2.05, 14.784], [2.096, 7.242, 5.488], [6.136, 8.044, 8.009], [7.091, 1.838, 5.755], [1.954, 0.976, 17.463], [9.135, 4.276, 7.104], [0.604, 6.722, 5.976], [6.324, 7.329, 6.546], [3.176, 3.6, 8.74], [5.942, 6.826, 14.673], [9.126, 8.032, 14.2], [7.213, 2.402, 9.77], [7.843, 4.937, 9.123], [9.776, 2.42, 5.61], [7.537, 8.06, 10.302], [1.395, 8.15, 9.594], [1.421, 3.504, 6.775], [3.222, 7.095, 7.811], [9.152, 3.431, 11.181], [3.409, 7.758, 6.333], [8.639, 8.682, 7.94], [9.951, 5.062, 14.833], [4.869, 7.239, 5.824], [4.904, 8.702, 10.653], [10.0, 7.893, 5.71], [8.78, 8.806, 6.292], [2.59, 9.826, 11.209], [7.026, 10.352, 9.147], [6.546, 4.205, 11.455], [4.626, 6.905, 13.715], [4.662, 2.123, 16.317], [3.783, 3.905, 11.13], [5.224, 0.85, 7.164], [3.758, 9.966, 8.85], [9.482, 5.962, 11.144], [4.546, 5.979, 9.828], [0.204, 5.249, 5.355], [0.657, 6.54, 7.593], [4.017, 10.084, 10.448], [5.748, 2.313, 6.643], [9.14, 0.885, 10.497], [6.546, 6.95, 17.547], [1.796, 7.431, 17.707], [8.78, 2.358, 23.356], [9.418, 3.788, 18.15], [8.622, 9.69, 17.875], [5.783, 3.963, 19.206], [11.02, 4.206, 19.232], [1.383, 9.208, 14.921], [9.784, 5.878, 19.398], [3.531, 5.863, 23.35], [0.866, 0.58, 19.096], [11.222, 2.361, 23.299], [0.707, 6.123, 14.519], [8.782, 5.857, 23.351], [3.524, 9.362, 23.354], [11.176, 7.614, 21.342], [9.927, 7.61, 22.929], [6.942, 4.089, 17.619], [7.34, 9.358, 21.829], [4.566, 2.151, 19.021], [9.928, 0.607, 22.931], [6.906, 5.8, 19.709], [8.453, 4.104, 21.54], [9.645, 1.093, 18.106], [1.785, 5.846, 19.773], [4.674, 0.609, 22.929], [5.926, 0.608, 21.344], [8.455, 0.606, 21.543], [3.137, 2.695, 17.509], [5.927, 7.607, 21.342], [4.674, 7.611, 22.926], [4.677, 4.11, 22.931], [10.854, 7.602, 19.154], [7.224, 9.315, 19.612], [2.597, 2.949, 15.482], [2.091, 5.863, 21.823], [8.348, 5.749, 17.875], [0.976, 4.337, 12.318], [7.34, 5.857, 21.828], [8.454, 7.609, 21.541], [5.926, 4.108, 21.346], [11.178, 0.609, 21.343], [2.039, 9.365, 19.561], [11.223, 5.862, 23.296], [5.126, 2.673, 11.938], [9.2, 7.686, 17.857], [7.104, 2.369, 19.68], [3.204, 7.613, 21.535], [3.206, 0.612, 21.538], [4.083, 7.068, 18.858], [7.34, 2.355, 21.829], [2.132, 4.378, 13.964], [2.088, 9.362, 21.824], [1.607, 2.431, 19.669], [5.836, 0.634, 19.235], [11.218, 9.362, 23.299], [2.091, 2.361, 21.826], [3.529, 2.362, 23.355], [4.156, 4.499, 18.184], [10.836, 3.719, 14.967], [3.507, 5.812, 14.1], [10.058, 9.47, 19.32], [5.965, 9.358, 23.297], [9.928, 4.106, 22.927], [5.971, 2.358, 23.303], [5.973, 5.862, 23.302], [8.776, 9.358, 23.362], [3.205, 4.111, 21.54], [4.758, 9.493, 18.952], [8.122, 2.4, 17.44], [11.177, 4.107, 21.341], [5.9, 7.68, 19.274], [3.202, 9.367, 14.922], [7.342, 8.925, 16.177], [4.124, 8.704, 16.46], [5.349, 6.676, 12.235], [7.265, 1.394, 14.179], [3.634, 3.017, 13.403], [8.252, 2.15, 15.522], [0.662, 1.168, 15.054], [5.819, 7.889, 16.122], [7.658, 10.129, 13.903], [7.86, 7.104, 12.229], [4.678, 0.96, 11.006], [0.624, 8.26, 12.221], [0.51, 7.91, 14.004], [2.835, 5.829, 18.197], [1.723, 4.341, 17.649], [7.077, 0.628, 17.689], [3.231, 8.659, 18.192], [5.492, 1.804, 13.921], [9.495, 10.041, 15.967]]}, "notes_on_the_results": {"known_limit": "Where our DFT code holds a lanthanide's 4f shell in the core, it uses pslibrary's PAW files with an added f projector. That projector was set by agreement with VASP, so a repeat in VASP isn't wholly independent. "}, "run_times": ["melt and quench of 2 cells with the learned potential PET-MAD, 64 runs (164 atoms): 2,189 to 5,315 s each on 4 vCPUs (AMD EPYC, Intel Xeon).", "r²SCAN relaxation in our DFT code, 127 runs (164 atoms): 112 to 1,288 s each on 16 vCPUs (AMD EPYC, Intel Xeon).", "HSE06 single point in our DFT code, 4 runs (164 atoms): 423 to 804 s each on 16 vCPUs (AMD EPYC, Intel Xeon).", "r²SCAN relaxation in our DFT code (164 atoms): 599 s on 16 vCPUs (AMD EPYC)."]}